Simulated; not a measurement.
{"material": "amorphous SiO₂/largely crystalline HfO₂ with an oxide layer of 50% Ag and 50% Mg", "family": "dipole layers between amorphous silica and largely crystalline hafnia", "design": {"dopant": "Mg", "codopant": "Ag", "share": 50}, "added_cations_1e14_per_cm2": {"Ag": 3.63, "Mg": 3.63}, "method": "Learned potentials made this structure. NEP89 quenched the two films, and PET-MAD relaxed them, and then, with every mass set to 25 u, melted the middle of the stack at 5000 K, held it at 3200 K for 4.5 ps, cooled it to 1400 K in 9 ps and then to 100 K, and relaxed it. r²SCAN at 500 eV (PAW, Γ point, dipole correction) then relaxed it for up to 12 steps, towards 0.12 eV/Å. Atoms tagged 0 stayed where the potentials put them, and those tagged 2 moved as one body. The undoped stacks' and crystalline oxides' values were calculated beforehand in the DFT code, with the same PAW files. A threshold shift is the vacuum step of a blank, which is the same stack with a layer of HfO₂, less this stack's.", "check_against_measurements": "This method missed its check: for six elements, differences between mean shifts were 0.32 V off, where 0.25 was allowed and predicting no change gives 0.44. That supports a large change's direction, and not its size. The other quantities are unchecked. No measured shift was compared for Ag.", "limits": "There is no silicon channel, gate metal or fixed charge, and the layer was put at the interface by hand. The potentials have no explicit long-range electrostatics. PET-MAD's energies favour large dipoles more than r²SCAN's do, so it probably exaggerates differences between layers. The slab's free faces can set its gap. The melt's height is fixed by an assumed volume for each oxide, which the added thickness mostly repeats.", "note": "This is one small glass. Its step scatters from glass to glass by 0.6 to 1.2 V, depending on the layer, so only the mean of many is a prediction. A state's shares are as the DFT code divides it among the atoms, and another division would give other shares.", "zero_of_the_shifts": "The blank only adds HfO₂ to HfO₂, which should shift nothing, yet its vacuum step lies 0.26 ± 0.05 V from that of the stack with no layer, for an unknown cause. So the zero of these shifts is unsure by about that much, and those from the blank were mostly more negative than the measured ones.", "threshold_shift_of_all_cells_V": {"mean": -0.776, "standard_error": 0.081, "cells": 123, "mean_from_the_stack_with_no_layer": -0.506}, "r2SCAN": {"vacuum_step_hafnia_less_silica_eV": 1.035, "slab_gap_eV": 2.199, "highest_filled_state_shares": {"Si": 0.01, "O": 0.49, "Hf": 0.01, "Ag": 0.49, "Mg": 0.0}, "lowest_empty_state_shares": {"Si": 0.11, "O": 0.53, "Hf": 0.0, "Ag": 0.36, "Mg": 0.0}, "threshold_shift_V": -2.868, "largest_force_left_eV_per_angstrom": 0.051, "dopants": {"Ag": {"effective_coordination_number": 2.45, "oxygen_bond_angstrom": 2.215, "share_of_its_oxygens_on_Si": 0.75, "share_of_its_oxygens_on_Hf": 0.62}, "Mg": {"effective_coordination_number": 4.3, "oxygen_bond_angstrom": 2.031, "share_of_its_oxygens_on_Si": 0.47, "share_of_its_oxygens_on_Hf": 0.8}}, "Si_O_Si_bridges": 41, "oxygens_on_one_Si": 14, "O_O_bonds": 0}, "structure_from_the_learned_potentials": {"cell_angstrom": [10.5, 10.5, 29.0], "elements": "Si O O O O Si O Si O O O O O O O O Si O O O O Si Si O Si Si Si Si O O O O O O O O O Si O O O Si Si O O O Si O Si Si Si Si O O Si O O O O O O O Si Si O O Si Si O Si O O Hf O O O Hf O O Hf O Hf Hf Hf O O O Hf Hf Hf O O O O O O O O O O O Hf O Hf Hf O O O Hf Hf O Hf O Hf O O O O O Hf Hf O O O O O Hf O O O O Hf Hf O Hf O O O O O O O Hf Hf Ag Mg Mg O Ag O Mg Mg Ag O Ag O O O", "tags": "11111001100110100000000001110111011111111100100110011011011010110000000121211111112121121212121212212222112111111121222221222111221221112222122211111111111111", "positions_angstrom": [[2.482, 0.006, 11.358], [9.273, 4.411, 13.939], [7.227, 10.163, 12.919], [0.659, 5.676, 12.464], [4.006, 0.077, 10.693], [8.188, 0.898, 7.137], [1.486, 5.811, 5.488], [3.616, 1.37, 15.502], [1.581, 3.733, 10.799], [5.612, 6.841, 7.485], [10.018, 4.666, 8.747], [5.502, 3.61, 11.127], [9.276, 1.448, 17.486], [2.063, 1.444, 8.108], [8.697, 9.234, 10.732], [3.98, 1.221, 6.159], [5.26, 0.381, 6.73], [0.76, 6.857, 7.803], [5.217, 0.581, 8.331], [10.128, 4.132, 6.241], [8.543, 2.496, 7.464], [6.962, 6.324, 8.283], [1.515, 7.2, 6.397], [6.756, 0.891, 6.325], [4.861, 9.972, 9.439], [1.805, 5.221, 11.396], [0.754, 2.427, 11.163], [8.132, 0.834, 13.691], [9.312, 0.175, 6.163], [7.93, 4.514, 11.655], [10.024, 2.845, 12.081], [3.8, 7.513, 13.17], [3.102, 7.544, 6.611], [9.189, 8.169, 13.124], [3.716, 0.747, 13.973], [2.2, 9.487, 12.54], [6.25, 9.44, 10.04], [7.922, 1.746, 16.671], [1.589, 10.109, 10.085], [0.088, 1.726, 9.831], [6.534, 5.601, 9.682], [8.708, 3.55, 12.677], [1.259, 4.335, 6.202], [4.125, 8.691, 8.746], [1.585, 6.032, 10.007], [7.865, 5.227, 7.418], [2.407, 1.551, 6.478], [10.336, 6.297, 15.018], [0.271, 5.154, 13.961], [0.943, 5.465, 8.624], [9.067, 4.085, 7.496], [7.728, 9.162, 9.441], [7.764, 2.314, 13.148], [0.387, 9.993, 8.027], [8.579, 9.397, 12.332], [8.081, 0.78, 15.272], [1.448, 0.438, 5.782], [9.539, 0.172, 12.99], [5.781, 5.936, 12.295], [7.754, 7.709, 8.716], [1.89, 1.465, 11.807], [8.077, 10.421, 8.482], [6.411, 4.924, 11.176], [4.308, 6.017, 13.069], [0.643, 8.482, 5.845], [5.111, 9.277, 6.406], [0.287, 9.986, 6.404], [4.492, 8.036, 7.289], [2.027, 2.975, 5.744], [0.948, 0.635, 9.028], [1.867, 4.512, 7.705], [3.258, 5.245, 12.067], [8.664, 9.683, 21.973], [2.083, 4.273, 17.711], [4.783, 9.676, 23.46], [8.861, 2.678, 19.912], [2.388, 2.354, 18.416], [7.597, 3.233, 16.174], [9.437, 7.305, 17.275], [3.443, 9.144, 14.323], [0.787, 2.732, 19.499], [10.018, 4.358, 19.407], [0.83, 0.922, 23.07], [2.855, 9.659, 18.08], [7.549, 0.934, 21.69], [2.504, 6.292, 16.224], [1.462, 4.228, 14.482], [6.081, 0.929, 23.084], [8.758, 5.688, 16.276], [3.421, 6.167, 21.979], [6.297, 9.601, 19.399], [1.974, 9.669, 23.498], [8.889, 6.156, 19.873], [4.784, 6.171, 23.461], [4.081, 7.831, 17.81], [1.976, 6.167, 23.498], [3.55, 10.35, 16.186], [7.229, 6.183, 23.512], [1.979, 2.668, 23.497], [0.839, 6.028, 19.372], [4.834, 4.427, 21.496], [0.832, 7.92, 23.075], [4.83, 0.924, 21.498], [0.831, 4.42, 23.074], [5.259, 7.937, 19.5], [3.611, 3.032, 19.822], [4.787, 2.679, 23.453], [9.523, 4.488, 17.532], [2.934, 4.284, 15.836], [10.01, 7.685, 19.221], [6.7, 1.016, 17.483], [5.674, 1.036, 19.314], [4.599, 4.834, 17.326], [2.494, 6.26, 18.28], [10.076, 0.934, 21.486], [6.237, 6.242, 19.239], [10.081, 7.928, 21.491], [4.834, 7.919, 21.501], [10.034, 9.683, 23.444], [6.08, 4.429, 23.086], [8.667, 6.183, 21.979], [1.593, 8.815, 14.997], [7.552, 7.931, 21.694], [7.23, 2.681, 23.506], [7.226, 9.681, 23.503], [5.134, 8.355, 15.182], [5.192, 4.541, 19.364], [9.356, 9.61, 19.675], [2.303, 0.92, 21.682], [10.035, 6.178, 23.452], [1.361, 0.467, 18.494], [8.665, 2.684, 21.975], [3.42, 9.67, 21.981], [3.566, 9.368, 19.88], [10.0, 1.044, 19.279], [1.394, 8.131, 18.077], [10.078, 4.431, 21.49], [2.307, 7.918, 21.689], [7.551, 4.436, 21.695], [2.303, 4.419, 21.684], [3.701, 6.126, 19.865], [10.037, 2.679, 23.446], [6.082, 7.927, 23.088], [3.419, 2.671, 21.976], [6.177, 9.662, 16.481], [5.932, 4.108, 15.885], [0.826, 7.528, 16.195], [6.268, 2.92, 19.351], [4.658, 2.288, 12.663], [4.427, 5.264, 14.533], [4.898, 6.706, 16.243], [0.467, 9.11, 13.482], [5.529, 2.393, 9.486], [3.971, 0.967, 18.339], [7.134, 7.614, 14.233], [4.586, 2.698, 15.445], [6.826, 5.953, 15.93], [2.377, 2.187, 16.234]]}, "structure_after_r2SCAN": {"cell_angstrom": [10.5, 10.5, 29.0], "elements": "Si O O O O Si O Si O O O O O O O O Si O O O O Si Si O Si Si Si Si O O O O O O O O O Si O O O Si Si O O O Si O Si Si Si Si O O Si O O O O O O O Si Si O O Si Si O Si O O Hf O O O Hf O O Hf O Hf Hf Hf O O O Hf Hf Hf O O O O O O O O O O O Hf O Hf Hf O O O Hf Hf O Hf O Hf O O O O O Hf Hf O O O O O Hf O O O O Hf Hf O Hf O O O O O O O Hf Hf Ag Mg Mg O Ag O Mg Mg Ag O Ag O O O", "tags": "11111001100110100000000001110111011111111100100110011011011010110000000121211111112121121212121212212222112111111121222221222111221221112222122211111111111111", "positions_angstrom": [[2.519, 0.022, 11.357], [9.507, 4.431, 13.962], [7.448, 10.22, 12.925], [0.858, 5.635, 12.454], [4.028, 0.112, 10.668], [8.188, 0.898, 7.137], [1.486, 5.811, 5.488], [3.961, 1.315, 15.443], [1.721, 3.72, 10.702], [5.612, 6.841, 7.485], [10.018, 4.666, 8.747], [5.71, 3.586, 11.155], [9.71, 1.334, 17.465], [2.063, 1.444, 8.108], [8.744, 9.223, 10.702], [3.98, 1.221, 6.159], [5.26, 0.381, 6.73], [0.76, 6.857, 7.803], [5.217, 0.581, 8.331], [10.128, 4.132, 6.241], [8.543, 2.496, 7.464], [6.962, 6.324, 8.283], [1.515, 7.2, 6.397], [6.756, 0.891, 6.325], [4.861, 9.972, 9.439], [1.956, 5.198, 11.34], [0.849, 2.455, 11.124], [8.402, 0.883, 13.649], [9.312, 0.175, 6.163], [8.077, 4.6, 11.701], [10.157, 2.94, 12.036], [3.879, 7.477, 13.092], [3.102, 7.544, 6.611], [9.396, 8.208, 13.084], [3.944, 0.712, 13.9], [2.318, 9.491, 12.53], [6.257, 9.441, 10.031], [8.355, 1.662, 16.663], [1.608, 10.124, 10.087], [0.119, 1.751, 9.82], [6.6, 5.568, 9.665], [8.874, 3.625, 12.704], [1.259, 4.335, 6.202], [4.125, 8.691, 8.746], [1.634, 6.031, 9.978], [7.865, 5.227, 7.418], [2.407, 1.551, 6.478], [10.641, 6.309, 15.012], [0.524, 5.133, 13.974], [0.943, 5.465, 8.624], [9.067, 4.085, 7.496], [7.738, 9.159, 9.448], [7.953, 2.362, 13.154], [0.387, 9.993, 8.027], [8.772, 9.439, 12.301], [8.544, 0.779, 15.213], [1.448, 0.438, 5.782], [9.762, 0.218, 12.856], [5.916, 6.0, 12.22], [7.754, 7.709, 8.716], [1.947, 1.481, 11.794], [8.077, 10.421, 8.482], [6.559, 4.939, 11.179], [4.449, 6.005, 12.991], [0.643, 8.482, 5.845], [5.111, 9.277, 6.406], [0.287, 9.986, 6.404], [4.492, 8.036, 7.289], [2.027, 2.975, 5.744], [0.948, 0.635, 9.028], [1.867, 4.512, 7.705], [3.436, 5.222, 11.942], [9.231, 9.613, 21.931], [2.536, 4.212, 17.696], [5.35, 9.606, 23.418], [9.369, 2.62, 19.861], [2.874, 2.299, 18.392], [8.008, 3.164, 16.224], [9.846, 7.302, 17.298], [3.682, 9.11, 14.267], [1.282, 2.669, 19.459], [10.505, 4.298, 19.356], [1.396, 0.851, 23.028], [3.331, 9.588, 18.055], [8.116, 0.864, 21.648], [2.864, 6.243, 16.2], [1.719, 4.202, 14.472], [6.648, 0.859, 23.042], [9.115, 5.71, 16.345], [3.988, 6.097, 21.937], [6.785, 9.525, 19.324], [2.541, 9.599, 23.456], [9.405, 6.084, 19.834], [5.35, 6.1, 23.419], [4.551, 7.771, 17.753], [2.542, 6.096, 23.456], [3.91, 10.293, 16.112], [7.795, 6.112, 23.47], [2.545, 2.598, 23.455], [1.344, 5.96, 19.358], [5.4, 4.356, 21.454], [1.398, 7.85, 23.033], [5.396, 0.854, 21.456], [1.397, 4.349, 23.032], [5.767, 7.857, 19.441], [4.14, 2.942, 19.773], [5.353, 2.608, 23.411], [10.014, 4.469, 17.463], [3.258, 4.247, 15.779], [10.522, 7.639, 19.233], [7.118, 0.881, 17.391], [6.124, 0.949, 19.26], [4.994, 4.777, 17.26], [2.975, 6.184, 18.266], [10.643, 0.863, 21.444], [6.74, 6.158, 19.114], [10.648, 7.858, 21.449], [5.4, 7.849, 21.459], [10.6, 9.613, 23.402], [6.647, 4.359, 23.044], [9.233, 6.112, 21.937], [1.872, 8.788, 15.008], [8.118, 7.861, 21.652], [7.796, 2.61, 23.464], [7.793, 9.61, 23.461], [5.394, 8.277, 15.041], [5.699, 4.46, 19.318], [9.86, 9.553, 19.678], [2.869, 0.849, 21.64], [10.602, 6.107, 23.41], [1.851, 0.407, 18.459], [9.231, 2.613, 21.933], [3.986, 9.6, 21.939], [4.096, 9.324, 19.832], [10.498, 0.976, 19.248], [1.861, 8.071, 18.086], [10.645, 4.361, 21.448], [2.874, 7.848, 21.647], [8.118, 4.366, 21.653], [2.87, 4.348, 21.642], [4.229, 6.065, 19.817], [10.604, 2.609, 23.404], [6.649, 7.856, 23.046], [3.986, 2.601, 21.934], [6.518, 9.615, 16.293], [6.329, 3.991, 15.929], [1.205, 7.472, 16.229], [6.758, 2.83, 19.215], [4.93, 2.325, 12.741], [4.637, 5.212, 14.41], [5.263, 6.644, 16.164], [0.657, 9.085, 13.552], [5.44, 2.389, 9.539], [4.446, 0.894, 18.241], [7.473, 7.549, 14.232], [4.976, 2.611, 15.349], [7.178, 5.886, 15.852], [2.759, 2.15, 16.194]]}, "run_times": ["melt and quench of 2 cells with the learned potential PET-MAD, 64 runs (158 atoms): 2,712 to 5,168 s each on 4 vCPUs (AMD EPYC, Intel Xeon).", "r²SCAN relaxation, 124 runs (158 atoms): 103 to 993 s each on 16 vCPUs (AMD EPYC, Intel Xeon).", "HSE06 single point, 3 runs (158 atoms): 887 to 1,082 s each on 16 vCPUs (Intel Xeon)."]}